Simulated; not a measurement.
{"formula": "SrZnO2", "space_group": "Pnma", "property": "point defect", "of": {"defect": "Sr on Zn's site"}, "method": {"name": "DD-RSH-CAM supercell at one k-point, with the atoms relaxed from where r²SCAN left them after a search in PBEsol, and corrected for its size, with r²SCAN's changes of energy in a larger supercell of 192 atoms", "program": "VASP 6.6.1, with our DFT code for the band gap and the permittivities, and pydefect 0.10.1 for the correction", "known_error": "This sort of defect wasn't checked systematically, but donors' levels deeper than 0.1 eV were 0.4 eV from measured ones on average, and anion vacancies' 0.2 eV; those tests had no larger supercell and no relaxation in the hybrid."}, "notes": ["Charges from +2 to −2 were calculated, in a supercell of 96 atoms whose images lie 11.6 Å apart. There, at one mean-value k-point, away from Γ, VASP relaxed 25 defect structures with PBEsol, and then, with r²SCAN, the best at each charge that the defect held. A relaxation stops, often at its first step in the second functional, once it is predicted to gain under 4 meV more in the first or 8 meV in the second, and that gain is counted. One that runs out of steps may have up to 50 meV left. The size correction (after Kumagai and Oba) uses a static permittivity of 12.0 to 15.2 by axis.", "An electron that might trap itself beside it wasn't sought. This Sr has no valence electron left to give once the defect's charge is 0, so at +2 the further holes are on the host's atoms. Only the nearest neighbours are listed, so longer bonds may be left out.", "In our tests on nine oxides of Zn, Cd or main-group metals, DD-RSH-CAM's gap was always wider than the measured one, by 0.7 eV on average. So this gap may be too wide, and levels may lie nearer one edge or both than is given.", "The remaining notes are on the crystal's structure and ground state.", "The gap in r²SCAN is typically 20 to 30% too narrow, by our tests."], "caution": "Some of these results are doubtful; see the notes after them.", "structure": {"cell": {"a": 5.818, "b": 3.337, "c": 11.331}, "sites": [["Sr", "4c", 0.1924, 0.25, 0.131], ["Zn", "4c", 0.2934, 0.25, 0.8688], ["O", "4c", 0.0489, 0.25, 0.7418], ["O", "4c", 0.2619, 0.25, 0.4585]], "relaxed_in": "r²SCAN", "starting_structure": "a measured one from the Crystallography Open Database"}, "values": {"host_band_gap_eV": 5.32, "stable_charges": null, "transition_levels": [{"charges": "+2/+1", "above_valence_band_eV": null, "below_conduction_band_eV": null}, {"charges": "+1/0", "above_valence_band_eV": null, "below_conduction_band_eV": null}]}, "ground_state": {"method": "r²SCAN", "program": "our DFT code", "energy_above_hull_meV_per_atom": 0, "magnetic_order": "none"}, "notes_on_the_results": {"notes": ["VASP then relaxed the perfect cell and four of the defect's structures in DD-RSH-CAM, on the same lattice. The perfect cell's atoms moved by up to 0.03 Å, which gained 0.04 eV, and the defect's structures were given the same moves beforehand. The valence-band top is the perfect cell's highest level, moved by r²SCAN's step from its k-point to the true top, and the gap of 5.3 eV is DD-RSH-CAM's by our DFT code. DD-RSH-CAM's share of exact exchange falls from 100% at short range to 26% at long range, which is the inverse of the crystal's electronic permittivity, and is half way between at 0.3 Å.", "The study in r²SCAN has these doubts. At a charge of +1 no opposite charge draws the hole, and the perfect crystal may trap one about as deeply, as it did in about half of our other such cases. So that charge's energy and levels aren't settled. Whether a charge more positive than 0 is stable isn't known, since that turns on an energy that this method can't give. The hybrid started only from its structures, so a level beside a charge of +1 isn't settled here either.", "With r²SCAN, VASP also relaxed the states that are stable or nearly so in a larger supercell, of 192 atoms whose images lie 15.1 Å apart, and corrected them likewise. That changed their energies by +0.02 eV at +1 and 0.00 eV at 0. DD-RSH-CAM wasn't run in that cell, and its energies at those charges are given the same changes.", "As the Fermi level rises through the gap, the defect's charge seems to go from +2 to +1, then 0. (+2/+1) isn't settled, and came out 1.13 eV above the valence-band top and 4.19 eV below the conduction-band bottom. (+1/0) isn't settled, and came out 1.19 eV above the valence-band top and 4.13 eV below the conduction-band bottom. No negative state was found to be stable in the gap.", "Counting from the valence-band top, the study from r²SCAN's energies, in HSE06's gap of 3.8 eV, has (+1/0) at 0.52 eV. That puts (+1/0) 3.33 eV below HSE06's conduction-band bottom. That study's energy at a charge of +1 isn't plain r²SCAN's, whose self-interaction tends to spread a carrier. The trapped hole's energy is taken from its orbital, as calculated in the same structure without that carrier. Not all of that study's levels are settled.", "At a charge of 0, it has 5 O at 2.23 to 2.63 Å, where Zn had 4 O at 1.95 to 2.02 Å, and lies 0.5 Å off the site. At a charge of +1, with one unpaired electron and 91% of the atoms' spin on two O, it has 5 O at 2.27 to 2.60 Å, where Zn had 4 O at 1.95 to 2.02 Å, and lies 0.5 Å off the site. At a charge of +2, it has 5 O at 2.24 to 2.59 Å, where Zn had 4 O at 1.95 to 2.02 Å, and lies 0.6 Å off the site, and one O atom has moved 3.4 Å off its site, and two O have formed a bond of 1.45 Å.", "The defect's own relaxation in DD-RSH-CAM gained 0.11 eV at +2, 0.16 eV at +1 and 0.05 eV at 0. With self-interaction taken out, the study in r²SCAN traps a hole 0.52 eV from the valence-band top, at a charge of +1. Methods can differ by half an eV or more on such a carrier, even on one structure.", "The following capture's numbers are only for information, and aren't settled, since its level isn't. At a charge of +1 the defect can capture an electron from the conduction-band bottom, which frees 4.13 eV. The atoms then move, by 3.4 amu^½ Å in mass-weighted distance, and give 1.38 eV to phonons, so the emission peaks at 2.74 eV. Of that relaxation, 0.31 eV is the correction for the cell's size, mostly for the ions' polarisation beyond it. The motion and its forces are only those within the cell. By the forces that set off that motion, the phonons' mean energy is 51 meV, and so the Huang–Rhys factor is 27. That makes the band 0.63 eV wide at half its height in the cold, and 0.72 eV at 300 K. The two states' parabolas cross 1.4 eV up, which is the classical barrier to capture without light. Any error in DD-RSH-CAM's gap passes into these energies.", "The remaining notes are on the crystal's structure and ground state.", "Learned potentials relaxed some other structures of this formula and put them higher, and DFT didn't calculate them, so one may still be lower."]}, "run_times": {"this_property": ["Our DFT code, r²SCAN DFPT permittivity and Born charges with their ground state (16 atoms, 64 k-points, further k-points of its own for the field's response): 50 s on 4 vCPUs (Intel Xeon Platinum 8488C).", "Our DFT code, RPA@r²SCAN dielectric matrix at one q-point with its ground state (16 atoms, 4 k-points, 918 empty bands, 150 eV screening cutoff): 22 s on 16 vCPUs (AMD EPYC).", "Our DFT code, DD-RSH-CAM single point (16 atoms, 40 k-points): 1.7 min on 16 vCPUs (Intel Xeon).", "Our DFT code, DD-RSH-CAM's screened stand-in single point with band energies (16 atoms, 40 k-points, bands at 3 k-points): 51 s on 16 vCPUs (AMD EPYC).", "Our DFT code, r²SCAN single point (16 atoms, 40 k-points): 11 s on 4 vCPUs (Intel Xeon 6975P-C).", "Our DFT code, HSE06 single point with band energies (16 atoms, 40 k-points, bands at 3 k-points): 47 s on 16 vCPUs (AMD EPYC 9R45).", "Our DFT code, r²SCAN single point with band energies (16 atoms, 135 k-points, bands at 4 k-points): 17 s on 4 vCPUs (Intel Xeon 6975P-C).", "Our DFT code, r²SCAN DFPT Γ-point phonons, permittivity and Born charges with their ground state (16 atoms, 64 k-points, further k-points of its own for the field's response): 5 s on one H100 GPU.", "pydefect, finite-size charge corrections, 35 runs: 2 to 5 s each on 4 vCPUs, summing to 83 s.", "Its runs, timed or not, include those on the perfect crystal, and the semilocal search for the defect's structures."]}}